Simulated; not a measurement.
{"formula": "K2PdBr4Cl2", "space_group": "C2/m", "property": "relaxed structure and formation energy", "method": {"name": "r²SCAN+rVV10", "program": "dft"}, "notes": ["A learned potential took the relaxation's first steps, and DFT finished it. No distortion of lower symmetry was looked for, except any that an order of spins or orbitals brings, so the crystal may be unstable against one.", "The hull is built from a list of measured and predicted phases of these elements, in the same method. Most of those were relaxed by a learned potential and then loosely by DFT, which in a few left the potential's cell as it was.", "In our tests the cohesive energies of 22 transition metals missed by 0.4 eV per atom on average, and a compound carries its elements' errors in proportion.", "The formation energy is relative to bcc K, fcc Pd (ferromagnetic in r²SCAN+rVV10, unlike the real metal; the moments lower that metal by about 10 meV per Pd atom), solid Br₂ and Cl₂ molecules.", "Our list of phases has no other structure of this formula, so none was compared."], "caution": "Some of these results are doubtful; see the notes after them.", "values": {"formation_energy_eV_per_atom": -1.226, "energy_above_hull_meV_per_atom": 3, "cohesive_energy_eV_per_atom": 2.88, "band_gap_eV": 0.72, "gap_is_direct": false, "least_direct_gap_eV": 0.81, "density_g_per_cm3": 3.83, "volume_Å3_per_atom": 27.73, "magnetic_order": "none", "dimensions_of_bonding": 3, "is_polar": false, "nearest_neighbours_Å": {"Pd–Cl": 2.33, "Pd–Br": 2.48, "K–Cl": 3.18}, "neighbours": {"K": "3 Cl (1 at 3.18 and 2 at 3.56 Å) and 8 Br at 3.43 to 3.61 Å [1 more Cl at 4.12 Å]", "Pd": "2 Cl at 2.33 Å and 4 Br at 2.48 Å [PdCl₂Br₄ octahedron]", "Br": "1 Pd at 2.48 Å and 4 K at 3.43 to 3.61 Å", "Cl": "1 Pd at 2.33 Å and 3 K (1 at 3.18 and 2 at 3.56 Å)"}, "lowest_mixture_of_other_formulas": [{"formula": "K2PdBr6", "space_group": "P4/mnc", "share_of_atoms": 0.667, "formation_energy_eV_per_atom": -1.112, "structure_is_by_analogy": true}, {"formula": "K2PdCl6", "space_group": "Fm-3m", "share_of_atoms": 0.333, "formation_energy_eV_per_atom": -1.465, "structure_is_from": "the Materials Project"}], "energy_above_that_mixture_meV_per_atom": 3}, "structure": {"cell": {"a": 12.129, "b": 7.106, "c": 7.294, "beta": 127.44}, "sites": [["K", "4i", 0.2482, 0, 0.7703], ["Pd", "2a", 0, 0, 0], ["Br", "8j", 0.0253, 0.2451, 0.2654], ["Cl", "4i", 0.2395, 0, 0.1966]], "relaxed_in": "r²SCAN+rVV10", "before_relaxation": {"source": "a calculated one, made by putting other elements into a structure from the Materials Project or the Crystallography Open Database and relaxing it with the learned potential PET-OMat", "space_group": "C2/m", "cell": {"a": 12.635, "b": 7.278, "c": 7.378, "beta": 125.29}, "sites": [["K", "4i", 0.2484, 0, 0.7609], ["Pd", "2a", 0, 0, 0], ["Br", "8j", 0.0235, 0.2419, 0.2622], ["Cl", "4i", 0.2253, 0, 0.179]]}}, "notes_on_the_results": {"notes": ["No moments survive from a start with parallel spins.", "The band gap is indirect, from Γ to the zone-boundary point k = (0.5, 0.5, −0.5). The least direct gap lies at the zone-boundary point k = (1, 0, 0). Here k is in the reciprocal axes of the conventional cell.", "In our tests on compounds of Rh, Ir, Pd, Pt or Au with oxygen or a halogen, so narrow a gap in r²SCAN+rVV10 was typically 45 to 65% narrower than HSE06's, which may itself be too wide."], "on_the_method": {"known_error": "On compounds with a large volume per atom in our tests, it missed measured formation enthalpies by 0.06 eV per atom and volumes by 1.7% on average. Its competing phases and elements may have used any of our builds. Put on one zero, their energies agreed within 0.13 meV per atom in nine of ten, but about one magnetic run in fifty ended in another state."}}, "run_times": {"relaxation_and_ground_state": ["The learned potential PET-MAD, first guess at the structure, which DFT may not use (9 atoms): 12 s on 4 vCPUs (AMD EPYC).", "r²SCAN+rVV10 single point, 2 runs (9 atoms): 22 s (45 k-points, spin-polarised) and 30 s (144 k-points) on 4 vCPUs (Intel Xeon).", "r²SCAN+rVV10 single point (9 atoms, 192 k-points): 4 s on 16 vCPUs (AMD EPYC).", "r²SCAN+rVV10 relaxation (9 atoms, 4×4×4 k-mesh, 6 steps): 7 s on 16 vCPUs (AMD EPYC).", "r²SCAN+rVV10 single point with band energies (9 atoms, 105 k-points, bands at 150 k-points): 10 s on 16 vCPUs (AMD EPYC).", "r²SCAN+rVV10 single point with band energies (9 atoms, 105 k-points, bands at 17 k-points): 29 s on 4 vCPUs (Intel Xeon).", "Together these used 12 vCPU-minutes."]}}